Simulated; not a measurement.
{"formula": "C4H8CaO10P2", "space_group": "P2/c", "property": "refractive index and optical absorption", "method": {"name": "r²SCAN+rVV10 by independent particles, moved to HSE06's gap, without excitons, local fields, phonons or spin–orbit coupling", "program": "dft", "known_error": "In our tests on 54 crystals with direct gaps over 1.2 eV, it missed the refractive index measured below the gap by 3% on average, while Abbe numbers were about a quarter too high, and absorption near the edge was often only half the measured."}, "notes": ["Local fields would lower the index and the absorption most for light polarised perpendicular to its layers. In our tests on four layered semiconductors, that index less the one within the layers was 0.2 to 0.6 too high, so a large birefringence may be half the real one, and a small one many times too small or of the wrong sign.", "The onsets share the error of HSE06's gap. In our tests on 19 crystals other than halides to which it gave over 6 eV, HSE06 missed the measured gap, mostly an edge of absorption, by 0.65 eV on average, and was usually too narrow.", "The remaining notes are on the crystal's structure and ground state.", "The gap in r²SCAN+rVV10 is typically 20 to 30% too narrow, by our tests."], "structure": {"cell": {"a": 12.824, "b": 5.45, "c": 7.294, "beta": 105.81}, "sites": [["Ca", "2e", 0, 0.1223, 0.25], ["H", "4g", 0.1575, 0.2887, 0.0309], ["H", "4g", 0.2815, 0.3212, 0.5281], ["H", "4g", 0.2926, 0.0549, 0.6711], ["H", "4g", 0.4979, 0.2876, 0.0309], ["C", "4g", 0.285, 0.2542, 0.6706], ["C", "4g", 0.3793, 0.3657, 0.8145], ["P", "4g", 0.1575, 0.3256, 0.7195], ["O", "4g", 0.068, 0.1883, 0.5797], ["O", "4g", 0.1401, 0.3996, 0.2251], ["O", "4g", 0.1702, 0.1991, 0.9187], ["O", "4g", 0.3984, 0.4128, 0.3186], ["O", "4g", 0.4365, 0.2056, 0.9339]], "relaxed_in": "r²SCAN+rVV10", "starting_structure": "a measured one from the Crystallography Open Database"}, "values": {"refractive_index_at_long_wavelengths": 1.6, "electronic_permittivity": 2.55, "refractive_index_at_589_nm": 1.61, "refractive_index_at_589_nm_by_polarisation": {"at 34° from c": 1.55, "at 50° from a": 1.63, "along b": 1.65}, "birefringence_at_long_wavelengths": 0.096, "birefringence_at_589_nm": 0.1, "abbe_number": 69, "onset_of_direct_absorption_at_1_per_μm_eV": 7.27, "onset_above_band_gap_eV": 0.31, "onset_of_direct_absorption_at_10_per_μm_eV": 7.34, "direct_absorption_at_589_nm_per_μm": 0, "efficiency_of_an_ideal_solar_cell_0.5_μm_thick_by_direct_absorption_percent": 0.0}, "ground_state": {"method": "r²SCAN+rVV10", "program": "dft", "energy_above_hull_meV_per_atom": 122, "magnetic_order": "none"}, "notes_on_the_results": {"notes": ["Every transition is moved up by 1.32 eV, which makes the least direct gap 6.98 eV, as in HSE06. The band gap in HSE06 is 6.96 eV, and without phonons nothing is absorbed between the two.", "The transition across r²SCAN+rVV10's least direct gap, at Γ, is forbidden or nearly so: its Kane energy 2|p|²/m is under 0.01 eV. The first transition at that point whose mean Kane energy is 1 eV or more lies 0.92 eV higher.", "Some polarisation reaches 1 per μm at 7.00 eV, and at 7.31 eV all of them do, a spread of 0.31 eV. The first polarisation lies at 30° from a and the last along c, 76° apart. In between, the strongest absorption falls back to 0.19 per μm, at 7.19 eV.", "Up to 14 eV, the mean ε₂, smoothed, has peaks of 3.1 at 8.4 eV and 3.0 at 11.0 eV."]}, "run_times": {"this_property": ["HSE06 single point with band energies (50 atoms, 12 k-points, bands at 7 k-points): 46 s on 16 vCPUs (AMD EPYC).", "r²SCAN+rVV10 single point with independent-particle optics, 2 runs (50 atoms, 36 k-points): 24 s (1 k-point for the optics, 97 empty bands) and 5.1 min (137 empty bands) on 16 vCPUs (AMD EPYC).", "Together these used 1.7 vCPU-hours."]}}